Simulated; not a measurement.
{"property": "charge levels of a point defect", "host": "silicon", "formula": "Si", "space_group": "Fd-3m", "defect": "B on a site of Si", "symbol": "B_Si", "method": "The defects' values and the gaps are calculated by DFT, and not measured. The main ones are the hybrid HSE06's, with r²SCAN's beside them where those were obtained. The program is the DFT code, a plane-wave PAW code, at 420 eV, with one mean-value k-point in each supercell. In every functional the cell is held at r²SCAN's lattice, and the host's sites and the distances between them are r²SCAN's. At each charge r²SCAN relaxed many starts in the small cell (sites, bonds made or broken, spins and random moves), and the best of those in the main cell. HSE06 then relaxed the best few at the charges that might be stable, with further starts where a carrier might settle on one atom. In the main cell the lowest states' energies add r²SCAN's change from that k-point to a 2×2×2 mesh. Charged cells have Kumagai and Oba's correction (Phys. Rev. B 89, 195205), by our own code, with the static permittivity. Band edges are the perfect crystal's in the same functional, a hybrid's from a coarse mesh plus r²SCAN's change to a fine one, and they aren't shifted to the measured gap. As a check of the size, r²SCAN's lowest structures were relaxed again in the large cell. There is no spin–orbit coupling, dispersion term or vibrational energy. Each run's spin is collinear and fixed. Open shells with no net spin were tried only on dangling bonds in a covalent crystal, or where some moments had turned over by themselves. Holes on separate anions were mostly tried only with parallel spins, so their net spin is undecided.", "known_error": "Against 60 measured levels of pairs, most of them in Si and none a deep one in an oxide, this method's HSE06 missed by 0.09 eV on average and by at most 0.42, so close levels or spins may be in the wrong order, and 14 of the 60 came out metastable or at or beyond a band's edge. Against 18 measured binding energies HSE06 missed by 0.21 eV on average and by at most 0.74, nearly always binding too strongly. Other functionals' values weren't checked against measurements. Levels in wide-gap oxides and nitrides are probably less sure, since they move with the share of exact exchange. The large cell moved about 95% of r²SCAN's levels and bindings by 0.09 eV or less, though it tends to move a layered host's further. Searching 61 defects again, with three times the random moves, found a lower state in HSE06 for 5 of them, by 0.2 to 0.5 eV, and at 7 of 183 stable charges.", "definitions": "Each charge has the lowest sites, shape and spin that were found for it, so a level may join states on unlike sites. Levels are thermodynamic. Stable charges, structures and unlabelled values are HSE06's. A level at or just beyond an edge is of a localised state, and may lie inside the real gap, above all where HSE06's is too narrow. Another functional's values are for the same charges, from its own valence band, and may lie outside its own gap. They're left out where no such state was obtained in it, or its lowest isn't counted. A state isn't counted if a carrier has over 30% of its weight spread on the far half of the atoms, so shallow, hydrogen-like levels are missing, and such a donor or acceptor shows as charged across the gap. Nor is one in which the host breaks down at an extreme charge, by joining its anions with more holes than the parts bring or by further atoms leaving their sites, though most that have a milder charge's shape do count, as do most pairs with v_O at +2. Such states weren't searched in full. A state's energy is its cell's less the perfect cell's, with its electrons exchanged at the valence band's top and no reservoir for its atoms. Its nearest atoms are in Å from its middle. An atom's moment is the spin in its share of the cell, which can be a neighbour's dangling bond's. A small v is a vacancy.", "notes_with_values_in_HSE06_unless_they_name_another_method": [], "band_gap_eV": {"HSE06": 1.14, "r2SCAN": 0.77}, "stable_charges_in_HSE06": [-1], "charge_transition_levels": [], "states": [{"method": "HSE06, with r²SCAN's change to the finer mesh in its energy", "charge": -1, "stable_for_fermi_levels_eV": [0.0, 1.14], "net_spin_μB": 0, "structure": "One B lies on a 4-fold site of Si, with 4 Si at 2.08 Å.", "energy_eV": {"HSE06": 481.567}, "of_which_Kumagai_Oba_correction_eV": 0.13, "nearest_atoms": ["B 0.00 0.00 0.00", "Si -1.21 1.20 -1.20", "Si 1.20 -1.21 -1.20", "Si 1.20 1.20 1.21", "Si -1.20 -1.20 1.20"]}], "search": {"charges_tried": [-3, -2, -1, 0, 1], "r2SCAN_relaxations_in_the_small_cell": 169, "r2SCAN_relaxations_in_the_main_cell": 5, "HSE06_relaxations": 1}, "host_crystal": {"lattice": "relaxed in r²SCAN", "primitive_cell_Å": ["0.0000 2.7221 -2.7221", "-2.7221 -2.7221 0.0000", "0.0000 2.7221 2.7221"], "atoms_Å": ["Si -2.0415 0.6805 -2.0416", "Si -0.6805 2.0416 2.0416"], "static_permittivity_in_r2SCAN_xx_yy_zz": [11.7, 11.7, 11.7], "supercells": {"small": {"atoms": 64, "nearest_image_Å": 10.9}, "main": {"atoms": 216, "nearest_image_Å": 16.3, "matrix": [[-3, -6, -3], [-3, 0, 3], [-3, 0, -3]], "k_point": [0.23, -0.23, -0.25]}, "large": {"atoms": 512, "nearest_image_Å": 21.8}}}, "run_times": ["search of many r²SCAN relaxations, four at a time, in the small cell, 5 runs (64 atoms): 177 to 498 s each on 16 vCPUs (AMD EPYC).", "r²SCAN relaxation, in the main cell, 6 runs: 70 to 179 s each on 8 vCPUs (AMD EPYC).", "HSE06 band edges, in the primitive cell (2 atoms): 7 s on 32 vCPUs (AMD EPYC).", "r²SCAN band edges, in the primitive cell, 2 runs (2 atoms): 6 to 14 s each on 32 vCPUs (AMD EPYC).", "HSE06 relaxation, in the main cell, 2 runs: 7 to 8 s each on one H100.", "r²SCAN single point, in the main cell on 2×2×2 k-points, 3 runs: 87 to 107 s each on 16 vCPUs (AMD EPYC).", "r²SCAN single point, in the main cell: 71 s on 8 vCPUs (AMD EPYC).", "r²SCAN relaxation, in the large cell: 113 s on 32 vCPUs (AMD EPYC).", "r²SCAN relaxation, in the large cell: 9 s on one H100."]}